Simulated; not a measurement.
{"formula": "LaRu2PN", "space_group": "Cmcm", "property": "orbital make-up of the electronic states", "method": {"name": "r²SCAN, with Löwdin's projections of the states", "program": "our DFT code", "known_error": "In our tests on 61 crystals, our DFT code and VASP agreed within 0.05 eV on a centre and 1 point on a share nine times in ten, but another choice of orbitals often changes a share by 10 to 60% of itself, and typically moves a centre by 0.1 eV, or by 0.3 for an early metal's d and 0.7 for a metal's p."}, "notes": ["Our DFT code projects the states on free atoms' orbitals, made orthogonal by Löwdin's method, and our own script averages over energy, so counts and shares are approximate.", "A shell's centre is the mean energy of the middle 80% of its filled states, over all its element's atoms, and its marks are the means around their 10% and 90% points. Its count includes its share of the bonds, so a formally empty shell has one too.", "What a shell has below the lowest energy that is counted, as in the 2s bands of N, O and F, is left out, so its count can be short.", "Energies are from the Fermi level, and states are counted down to −12 eV. A shell may have gaps between its marks, so its centre is a mean and needn't be a level. Weight in a distant band can pull a mark far out, and the centre too.", "Densities of states are of both spins, and are converged to about 5%, except beside narrow peaks and in dips. Those at the Fermi level are averaged over about 0.1 eV, so beside a steep edge they take in its tail.", "The rest of the states lies in shells that aren't named, such as most elements' outer s, or in no orbital, as between the atoms. Most metals' empty p shells aren't projected on, so their neighbours' counts and shares take in part of that weight.", "The d shell of La is wide enough to take in part of the neighbours' states, so its weight in the filled states and at the Fermi level can be too high.", "The f shell of La is empty in the free atom, so its count is mixed in from other states, and its weight in the filled states and at the Fermi level depends much on the projection."], "values": {"filled_shells": {"La 5d": {"electrons_per_atom": 1.9, "centre_eV": -3.3, "lower_mark_eV": -6.3, "upper_mark_eV": -0.8}, "La 4f": {"electrons_per_atom": 0.2, "centre_eV": -2.26, "lower_mark_eV": -5.7, "upper_mark_eV": -0.2}, "Ru 4d": {"electrons_per_atom": 7.1, "centre_eV": -3.13, "lower_mark_eV": -6.2, "upper_mark_eV": -0.8}, "P 3p": {"electrons_per_atom": 3.4, "centre_eV": -5.14, "lower_mark_eV": -6.6, "upper_mark_eV": -2.2}, "N 2p": {"electrons_per_atom": 3.8, "centre_eV": -5.15, "lower_mark_eV": -6.7, "upper_mark_eV": -2.1}}, "states_at_the_fermi_level_per_eV_per_atom": 0.59, "mean_states_per_eV_per_atom_in_ranges_from_the_fermi_level": {"−1.5 to 0 eV": 0.63, "−0.3 to 0 eV": 0.47, "0 to 0.3 eV": 0.76, "0 to 1.5 eV": 0.64}, "shares_at_the_fermi_level_percent": {"Ru 4d": 64, "N 2p": 12, "La 5d": 9, "La 4f": 5, "P 3p": 4, "the rest": 6}, "states_at_the_fermi_level_per_eV_per_atom_of_its_element": {"La 5d": 0.27, "La 4f": 0.14, "Ru 4d": 0.94, "P 3p": 0.13, "N 2p": 0.35}}, "structure": {"cell": {"a": 3.805, "b": 11.257, "c": 7.098}, "sites": [["La", "4c", 0, 0.4571, 0.25], ["Ru", "8f", 0, 0.1688, 0.0535], ["P", "4c", 0, 0.7287, 0.25], ["N", "4a", 0, 0, 0]], "relaxed_in": "r²SCAN", "starting_structure": "a calculated one, made by putting other elements into a structure from the Materials Project or the Crystallography Open Database and relaxing it with the learned potential PET-OMat"}, "ground_state": {"method": "r²SCAN", "program": "our DFT code", "energy_above_hull_meV_per_atom": 188, "magnetic_order": "none"}, "notes_on_the_results": {"notes": ["Within 1.5 eV of the Fermi level the density of states, per eV and atom and averaged over about 0.1 eV, is highest (1.00) at −1.05 eV. It stays above half of that from −1.83 to −0.53 eV, which reaches beyond those 1.5 eV. Within 1.5 eV of the Fermi level it is lowest (0.40) at −0.30 eV."]}, "run_times": {"this_property": ["Our DFT code, r²SCAN single point with density of states (10 atoms, 500 k-points, 3,240-point k-mesh for the density of states): 32 s on 16 vCPUs (AMD EPYC)."]}}